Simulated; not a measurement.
{"series": "A radical breaks one of a surface atom's bonds (the etchant: X; the surface: Si₀.₅Ge₀.₅(100)-(2×1), with one X on each dimer atom; the site: atom 55, (*GeX)(*Si)₂SiX; the bond: to *Si (a back bond); the atom's end groups: X; the atom's bonds to the solid: 3; the atom that the radical attacks: the reacting one)", "what_changes": "the halogen X", "about": "These values are gathered from the members' own records, and the series may have further members that aren't given here. A pair of members is compared in the methods that have both. The methods disagree on it if two put it in opposite orders, each by more than any stated margin, and it's otherwise too close to tell if one is within that margin. Signs are counted likewise. A percentage is null where the mean size is within the margin. Agreement between methods doesn't show that they're right.", "quantities": [{"quantity": "the reaction energy, in eV", "methods_and_checks": ["Plane-wave PAW DFT on slabs in the DFT code, with no zero-point terms. A learned potential proposed the structures, r²SCAN+rVV10 converged them, and any other method is a single point on those. For five abstractions of H from silanes and germane by H or Br atoms in the gas, whose measured activation energies are 0.03 to 0.22 eV, r²SCAN+rVV10 and HSE06-D3(BJ) gave no barrier, and CCSD(T) on r²SCAN+rVV10's paths was 67% too low, so all missed our mark. The highest step of one atom's removal didn't predict the measured activation energies of eight whole etches of Si and SiO₂, and missed our mark. Three of those, all by halogens or their atoms, had a stage for which no path to a stable product was found, and the other five were off by 0.8 eV on average (about 80%). RPBE has no dispersion term, so can put a state that dispersion binds, as it does a large adsorbed molecule, far too high. The methods' agreement is therefore also counted without it."], "members": [{"member": "F", "note": "Its own record lists a doubt. A search for the etchant's first reaction there has a record of its own. It's to the lowest product found. The first search's product gives -3.65 eV in r²SCAN+rVV10.", "r²SCAN+rVV10": -3.79, "HSE06-D3(BJ)": -3.53, "rev-vdW-DF2": -3.9, "RPBE": -3.41}, {"member": "Cl", "note": "Its own record lists a doubt. A search for the etchant's first reaction there has a record of its own. It's to the lowest product found. The first search's own product lies 0.34 eV lower in r²SCAN+rVV10, but is clearly another equation's.", "r²SCAN+rVV10": -1.58, "HSE06-D3(BJ)": -1.52, "rev-vdW-DF2": -1.59, "RPBE": -0.86}], "agreement": {"margin": 0.03, "all methods but RPBE": {"on_each_member's_sign": {"agree": 2, "disagree": 0}, "on_each_pair's_order": {"agree": 1, "disagree": 0}}, "all methods": {"on_each_member's_sign": {"agree": 2, "disagree": 0}, "on_each_pair's_order": {"agree": 1, "disagree": 0}}, "HSE06-D3(BJ) against r²SCAN+rVV10": {"on_each_member's_sign": {"agree": 2, "disagree": 0}, "on_each_pair's_order": {"agree": 1, "disagree": 0}, "mean_difference": 0.16, "mean_absolute_difference_as_percent_of_the_mean_size": 6.0, "mean_absolute_difference_in_changes_between_members_as_percent_of_their_mean_size": 9.0}, "rev-vdW-DF2 against r²SCAN+rVV10": {"on_each_member's_sign": {"agree": 2, "disagree": 0}, "on_each_pair's_order": {"agree": 1, "disagree": 0}, "mean_difference": -0.06, "mean_absolute_difference_as_percent_of_the_mean_size": 2.2, "mean_absolute_difference_in_changes_between_members_as_percent_of_their_mean_size": 4.5}, "RPBE against r²SCAN+rVV10": {"on_each_member's_sign": {"agree": 2, "disagree": 0}, "on_each_pair's_order": {"agree": 1, "disagree": 0}, "mean_difference": 0.55, "mean_absolute_difference_as_percent_of_the_mean_size": 20.5, "mean_absolute_difference_in_changes_between_members_as_percent_of_their_mean_size": 15.4}}}]}